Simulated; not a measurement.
{"formula": "Gd2MgO2Se2", "space_group": "P4_2/nmc", "property": "band gap", "method": {"name": "HSE06, without phonons or spin–orbit coupling", "program": "dft", "known_error": "In our tests on 150 semiconductors to which it gave 1 to 4 eV, HSE06 missed the measured gap by 0.3 eV on average, and was up to about 1 eV too narrow in ionic ones."}, "notes": ["HSE06's band edges were sought on its k-mesh, at points where the ground state's bands lie at or near their edges, and where its own levels pointed to a narrower gap. So a place that symmetry doesn't fix is usually taken from those bands, and is only rough.", "HSE06 with spin–orbit coupling isn't set up here for magnets.", "Coordinates of k are in the reciprocal axes of the conventional cell.", "The remaining notes are on the crystal's structure and ground state.", "r²SCAN can choose the wrong magnetic order, or give one to a crystal that really has none."], "values": {"band_gap_eV": 3.35, "gap_type": "indirect", "valence_top_at": "near k = (0.41, 0, 0)", "conduction_bottom_at": "Γ", "least_direct_gap_eV": 3.51, "least_direct_gap_at": "Γ", "band_gap_with_spin_orbit_eV": null}, "structure": {"origin_choice": 2, "cell": {"a": 3.898, "c": 18.356}, "sites": [["Gd", "4d", 0.25, 0.25, 0.0629], ["Mg", "2a", 0.75, 0.25, 0.75], ["O", "4c", 0.75, 0.25, 0.5007], ["Se", "4d", 0.25, 0.25, 0.3421]], "relaxed_in": "r²SCAN", "starting_structure": "a calculated one, made by putting other elements into a structure from the Materials Project or the Crystallography Open Database and relaxing it with the learned potential PET-OMat"}, "ground_state": {"method": "r²SCAN", "program": "dft", "energy_above_hull_meV_per_atom": 29, "band_gap_eV": 2.92, "magnetic_order": "antiferromagnetic"}, "run_times": {"this_property": ["HSE06 single point with band energies (14 atoms, 36 k-points, bands at 4 k-points, spin-polarised): 85 s on 16 vCPUs (Intel Xeon).", "PBEsol+U single point (14 atoms, 16 k-points, spin-polarised): 9 s on 4 vCPUs (Intel Xeon).", "HSE06 single point (14 atoms, 36 k-points, spin-polarised): 50 s on 16 vCPUs (Intel Xeon).", "Together these used 37 vCPU-minutes."]}}